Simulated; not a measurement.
{"formula": "Sc3RhGa2AlSn2", "space_group": "Amm2", "property": "Bader charges", "method": {"name": "r²SCAN, with Bader's analysis of the density", "program": "our DFT code", "known_error": "In our tests on over 100 crystals, our DFT code's and VASP's mean charges of an element differed by 0.01 e in the median, and by about 0.3 e at most, in perchlorates, where our DFT code's match a calculation with all the electrons."}, "notes": ["A Bader charge is not an oxidation state: in a salt it's usually smaller, and in an alloy it also counts how the atoms share the space.", "Our own script averages the atoms' charges, and gives any maximum of the density on a bond between two like atoms of a non-metal or metalloid to those atoms.", "Electrons between the atoms, as in an electride, count as an atom's unless the density has a maximum there.", "The values leave out spin–orbit coupling."], "values": {"mean_charges_e": {"Sc": 1.5, "Rh": -2.15, "Ga": -0.19, "Al": 1.37, "Sn": -1.67}, "mean_basin_volumes_Å3": {"Sc": 12.3, "Rh": 25.8, "Ga": 18.4, "Al": 10.4, "Sn": 32.3}}, "structure": {"cell": {"a": 4.15, "b": 12.146, "c": 6.924}, "sites": [["Sc", "2a", 0, 0, 0], ["Sc", "4d", 0, 0.1956, 0.4155], ["Rh", "2a", 0, 0, 0.6054], ["Ga", "4e", 0.5, 0.1145, 0.721], ["Al", "2b", 0.5, 0, 0.3858], ["Sn", "4e", 0.5, 0.1657, 0.1099]], "relaxed_in": "r²SCAN", "starting_structure": "a calculated one from the Open Quantum Materials Database"}, "ground_state": {"method": "r²SCAN", "program": "our DFT code", "energy_above_hull_meV_per_atom": 60, "magnetic_order": "none"}, "run_times": {"this_property": ["Our DFT code, r²SCAN single point with Bader charges (9 atoms, 480 k-points): 95 s on 4 vCPUs (Intel Xeon)."]}}